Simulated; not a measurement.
{"formula": "Y6Ag16Al7", "space_group": "Fm-3m", "property": "optical response and colour of a metal", "method": {"name": "r²SCAN", "program": "dft", "known_error": "In our tests on 21 metals, its reflectance near 633 nm missed the measured one by 4 percentage points in the median, but by 19 to 28 in copper, TiN and AuAl₂, and in an earlier test by 38 in VN."}, "notes": ["The spectrum is that of independent particles, without local fields or spin–orbit coupling. The free electrons' damping isn't calculated, but taken as 0.1 eV. The transitions between bands are smeared by 0.1 eV, and their lifetimes, which would smooth peaks and dips, are left out.", "A reflectance is a flat surface's at normal incidence, and the colour is that of its mirror reflection in daylight. They and ε are means over polarisations. The film is free-standing and has that mean ε, and the sunlight is AM1.5G. The sphere is far smaller than the wavelength, and a value for a range is a mean over photon energy.", "r²SCAN puts the filled d bands of Ag too high, so any transitions from them begin too low, in a true metal by some tenths of an eV.", "The lowest plasmon is taken as the first energy at which ε₁ rises through zero with an ε₂ under 2, or under 5 if that zero is sharp. The strongest peak of energy loss can lie far higher. Over 8 eV ε₁ often grazes zero, so the plasmon can be many eV wide, and another zero could have counted. Its energy hasn't been tested against measurement."], "structure": {"cell": {"a": 13.078}, "sites": [["Y", "24e", 0.2892, 0, 0], ["Ag", "32f", 0.1182, 0.1182, 0.1182], ["Ag", "32f", 0.3323, 0.3323, 0.3323], ["Al", "4a", 0, 0, 0], ["Al", "24d", 0, 0.25, 0.25]], "relaxed_in": "r²SCAN", "starting_structure": "a guess, made by putting other elements into another crystal's structure, and relaxing or resizing it with learned potentials"}, "values": {"unscreened_plasma_energy_of_free_electrons_eV": 2.12, "lowest_plasmon_eV": 11.02, "interband_onset_eV": null, "reflectance_percent": {"450 nm": 51, "550 nm": 54, "633 nm": 65, "650 nm": 67}, "permittivity_at_633_nm": {"ε1": -9.6, "ε2": 12}, "interband_ε2": {"0.5 eV": 135, "0.75 eV": 70, "1 eV": 45, "1.25 eV": 36, "1.5 eV": 21, "2 eV": 12, "3 eV": 7.4, "5 eV": 6.2}, "plasmonic_quality_−ε1/ε2_at_633_nm": 0.78, "colour_CIELAB": {"L*": 80, "a*": 3, "b*": 6, "C*": 7}, "sunlight_absorbed_by_an_opaque_piece_percent": 35, "daylight_through_a_10_nm_film_percent": 34, "absorption_of_a_small_sphere_in_water_um2_per_um3": {"400 to 700 nm": 26, "700 to 1350 nm": 4.4}, "mean_interband_ε2_from_800_to_2500_nm": 54}, "ground_state": {"method": "r²SCAN", "program": "dft", "energy_above_hull_meV_per_atom": 3, "magnetic_order": "none"}, "notes_on_the_results": {"notes": ["The mean ε₁ first rises through zero at 3.37 eV, but with an ε₂ of 7.9 that is too damped to count as a plasmon. The lowest zero that is sharp, or has little loss, is the plasmon at 11.02 eV.", "Up to 8 eV, the mean ε₂ of the transitions between bands has a local peak of 9.8 at 3.6 eV. It is already over 1 at 0.3 eV, the lowest energy that is looked at, so no onset is given. A clear window, in which it stays under 1 just above the plasmon, is looked for only where the plasmon lies under 5 eV.", "Between 0.5 and 5 eV, a small sphere of it in water absorbs with its most prominent peak at 2.86 eV, where its cross-section for each volume is 41 μm² per μm³ and ε is −2.4 + 7.3i. By 5 eV that cross-section has risen further, to 75. The sphere's plasmon needs ε₁ near −3.5 and a small ε₂."]}, "run_times": {"this_property": ["r²SCAN single point with independent-particle optics (29 atoms, 5×5×5 k-mesh, 387 bands, k·p interpolation between the k-points): 4.3 min on 4 vCPUs (Intel Xeon)."]}}